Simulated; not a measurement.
{"formula": "Sn3SeS2", "space_group": "P-3m1", "property": "Seebeck coefficient against doping and temperature", "of": {"carriers": "electrons"}, "method": {"name": "Boltzmann equation at a constant relaxation time, on r²SCAN's bands with spin–orbit coupling and without rVV10", "program": "The DFT code and BoltzTraP2 26.3.1", "known_error": "In our tests on 18 doped crystals with gaps under 1 eV in r²SCAN, it missed 76 measured coefficients by 24 μV/K in the median, and nine in ten by under 100. Our checks add no k-points between the lines that a note describes, so a value can occasionally be off by several times what they show, above all where many bands cross near an edge, as in a supercell."}, "notes": ["Each mass is that of one parabolic band with as many electrons and the same conductivity or Seebeck coefficient. Those are of the electrons alone, and count the undoped crystal's own among them.", "The values without an axis are for grains of all orientations side by side.", "While one sign of carrier conducts, the coefficient depends on how the relaxation time changes with energy, and not on its length. The second set of values has scattering in proportion to the density of states, which in doped crystals missed measurements by more, nearly always falling short, and sometimes had the wrong sign.", "The highest power factor is sought among the dopings of 10¹⁷ to 10²¹ per cm³ that give the coefficient the carriers' own sign, and leave the Fermi level within 0.5 eV of the gap.", "Doping only moves the Fermi level in the static crystal's bands, which is crude at 10²¹ per cm³. Phonon drag and polarons are left out, and whether the crystal can be so doped or so heated isn't calculated.", "The remaining notes are on the crystal's structure and ground state.", "The ground state's two gaps alone don't show whether spin–orbit coupling has inverted the bands."], "caution": "Some of these results are doubtful; see the notes after them.", "structure": {"cell": {"a": 4.134, "c": 10.132}, "sites": [["Sn", "1a", 0, 0, 0], ["Sn", "2d", "1/3", "2/3", 0.3244], ["Se", "1b", 0, 0, 0.5], ["S", "2d", "1/3", "2/3", 0.8379]], "relaxed_in": "r²SCAN+rVV10", "starting_structure": "a calculated one from the Open Quantum Materials Database"}, "values": {"net_doping_per_cm3": [1e+18, 1e+19, 1e+20, 1e+21], "seebeck_coefficient_microvolt_per_K": {"300 K": [-193, -265, -97, -26], "600 K": [-43, -108, -157, -54], "900 K": [-19, -40, -146, -82]}, "seebeck_coefficient_with_scattering_by_density_of_states_microvolt_per_K": {"300 K": [-156, -234, null, -3], "600 K": [null, null, -112, -10], "900 K": [2, -12, -89, -23]}, "seebeck_coefficient_by_axis_microvolt_per_K": {"a": {"300 K": [null, -268, -99, -26], "600 K": [-39, -105, -158, -54], "900 K": [-18, -38, -146, -83]}, "c": {"300 K": [null, null, null, -25], "600 K": [null, null, null, -53], "900 K": [-23, -43, null, -81]}}, "conductivity_over_relaxation_time_1e18_per_ohm_m_s": {"300 K": [null, null, 24, 120], "600 K": [5.7, 6.2, 20, 110], "900 K": [14, 14, 21, 110]}, "conductivity_over_relaxation_time_by_axis_1e18_per_ohm_m_s": {"a": {"300 K": [0.66, 2.8, 23, 110], "600 K": [5.6, 6.1, 20, 110], "900 K": [14, 14, 21, 110]}, "c": {"300 K": [null, null, null, 120], "600 K": [null, null, null, 110], "900 K": [14, 14, 22, 110]}}, "undoped_seebeck_coefficient_microvolt_per_K": {"300 K": null, "600 K": -35, "900 K": -17}, "undoped_seebeck_coefficient_with_scattering_by_density_of_states_microvolt_per_K": {"300 K": -27, "600 K": null, "900 K": 3}, "undoped_seebeck_coefficient_by_axis_microvolt_per_K": {"a": {"300 K": null, "600 K": -31, "900 K": -15}, "c": {"300 K": null, "600 K": null, "900 K": -20}}, "undoped_conductivity_over_relaxation_time_1e18_per_ohm_m_s": {"300 K": null, "600 K": 5.7, "900 K": 14}, "undoped_conductivity_over_relaxation_time_by_axis_1e18_per_ohm_m_s": {"a": {"300 K": 0.59, "600 K": 5.6, "900 K": 14}, "c": {"300 K": null, "600 K": null, "900 K": 14}}, "undoped_carriers_of_each_sign_per_cm3": {"300 K": 1.1e+18, "600 K": 1.4e+19, "900 K": 4.2e+19}, "fermi_level_above_the_conduction_band_bottom_eV": {"300 K": [-0.07, -0.02, 0.06, 0.32], "600 K": [-0.08, -0.07, 0.04, 0.31], "900 K": [-0.09, -0.08, 0.0, 0.29]}, "conductivity_mass_in_electron_masses": {"300 K": [null, null, 0.12, 0.24], "600 K": [0.13, 0.13, 0.14, 0.25], "900 K": [0.16, 0.16, 0.17, 0.26]}, "seebeck_mass_in_electron_masses": {"300 K": [0.84, 0.83, 0.75, 0.85], "600 K": [0.78, 0.78, 0.77, 0.91], "900 K": [0.8, 0.8, 0.81, 0.96]}, "highest_power_factor_over_relaxation_time_1e10_W_per_m_K2_s": {"300 K": null, "600 K": 52, "900 K": 79}, "doping_at_that_power_factor_per_cm3": {"300 K": null, "600 K": 1e+20, "900 K": 4e+20}, "seebeck_coefficient_at_that_power_factor_microvolt_per_K": {"300 K": null, "600 K": -142, "900 K": -119}, "gap_of_these_bands_eV": 0.16}, "ground_state": {"method": "r²SCAN+rVV10", "program": "dft", "energy_above_hull_meV_per_atom": 77, "magnetic_order": "none"}, "notes_on_the_results": {"notes": ["The undoped crystal's own electrons and holes change the coefficient by 10 μV/K or more up to 10¹⁸ per cm³ at 300 K, up to 10¹⁹ at 600 K and up to 10²⁰ at 900 K, and the second set's often at heavier doping and lower temperature too. Those values hang on the gap, and on giving electrons and holes the same relaxation time. r²SCAN usually makes a gap too narrow. HSE06 gives these bands a gap of 0.16 eV.", "The bands have a gap of 0.16 eV, against a gap or overlap of under 0.05 eV without spin–orbit coupling.", "Within 0.3 eV of their bottom, the conduction bands have minima at a point near k = (0.06, 0.46, 0.42) (3 valleys) and at a point near k = (0, 0.06, 0.44) (one valley, 0.02 eV higher). Here k is in the reciprocal axes of the conventional cell. Valleys with a barrier of under 15 meV between them count as one. Where two bands cross, the interpolation can make the crossing look like a valley.", "The sums count the calculated bands' states within 1.2 eV of the band edges, with BoltzTraP2's limit on the Fermi function's argument (fd._FD_XMAX) set to 60. For the second set, our script finds the mean squared velocity at each energy in bins of 0.005 meV, on up to eight randomly shifted k-meshes.", "BoltzTraP2 interpolated the bands from 2,121 k-points that symmetry leaves distinct, and misses further points near the edges by about 1 meV. The crystal's lattice planes lie up to 10.1 Å apart, so each k-point near a band edge was put on a line of 12 across the zone, at right angles to those planes. As a check, the sums were repeated with lines of half as many, and with a Fourier series that is smoother from one line to the next, and on a coarser mesh of the interpolated bands, each time with other random shifts. That changes the given tables of Seebeck coefficients and conductivities by 5% or less, with a coefficient's size taken as at least 86 μV/K and at most 500. Any that it changes by over 5%, or doesn't give, is null, as is an axis's coefficient wherever its conductivity is. So is any mass or power factor that rests on one, or itself changes by over 10%, or whose best doping isn't settled.", "If the real crystal has a gap, even HSE06 may leave it too narrow or closed, since the structure was relaxed without one, which can move the bonds that set it.", "The undoped values hang on the gap, and the coefficient above all on the assumption that electrons and holes have the same relaxation time. At 900 K the two sets disagree even in its sign, so the bands alone don't settle it.", "The remaining notes are on the crystal's structure and ground state.", "The ground state's bands, in r²SCAN+rVV10, touch or overlap only slightly, and that functional can close a real gap."]}, "run_times": {"this_property": ["r²SCAN single point, 2 runs (6 atoms): 6 s (72 k-points) and 8 s (243 k-points) on 4 vCPUs (Intel Xeon).", "r²SCAN single point with band energies, 5 runs (6 atoms, 144 k-points): from 10 s (bands at 68 k-points) to 12 s (bands at 103 k-points) on 4 vCPUs (Intel Xeon), summing to 53 s.", "r²SCAN single point with band energies (6 atoms, 144 k-points, bands at 556 k-points): 18 s on 16 vCPUs (Intel Xeon).", "r²SCAN+SOC single point with band energies, 4 runs (6 atoms, 144 k-points): from 7 s (bands at 31 k-points) to 16 s (bands at 264 k-points) on 16 vCPUs (AMD EPYC), summing to 49 s.", "r²SCAN+SOC single point with band energies, 6 runs (6 atoms, 144 k-points): from 1.9 min to 3.2 min (both of those: bands at 244 k-points) on 4 vCPUs (Intel Xeon), summing to 15 min.", "BoltzTraP2, band interpolation and Boltzmann transport, 4 runs (6 atoms, 5 bands): from 42 s to 1.8 min (both of those: 2,121 irreducible k-points) on 4 vCPUs (AMD EPYC), summing to 4.8 min.", "BoltzTraP2, band interpolation and search for valleys (6 atoms, 5 bands, 664 irreducible k-points): 15 s on 4 vCPUs (AMD EPYC).", "Together these used 1.7 vCPU-hours."]}}